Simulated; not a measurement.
{"fragment": "SiCl2", "formula": "SiCl2", "face": "Cu(111)", "about": "Part of a network of reactions for the thermal atomic layer deposition of Cu on itself. The slab was cut from the crystal at rev-vdW-DF2's lattice (a = 3.608 Å), and is 6.2 Å thick, with its lowest 50% of atoms held. In rev-vdW-DF2's tests of this slab with Cl, CO and an adatom, a finer k-mesh than the energies' moved an energy of adsorption by up to 0.02 eV (1.4%), a wider cell (where the site was the same) by 0.03 eV (2.2%), and more held layers by 0.04 eV (3.0%), where the percentages are of those energies' mean size.", "method": "Plane-wave PAW DFT. rev-vdW-DF2 made the structures and vibrations, from starts that learned potentials proposed, and r²SCAN+rVV10, optB88-vdW and RPBE are single points on those structures. optB88-vdW is close kin to rev-vdW-DF2, so their agreement shows little, and RPBE has no dispersion, so it binds large fragments too weakly. A star marks what is adsorbed. Each fragment is alone in its cell on a clean face, where a film that grows is crowded and rough. Energies are electronic, with no zero-point energy unless they say so. The slab is Cu64, with its lowest 32 atoms held, in a cell of 0.90 nm² by 22.5 Å, with a dipole correction. Its k-mesh is 2×2 shifted for structures and 4×4 shifted for energies, which are extrapolated from a Gaussian smearing of 0.2 eV. Each energy had a search for lower electronic states. rev-vdW-DF2's also tested for a magnet, and the other methods have spin only where it found one. Free molecules and solids were relaxed in rev-vdW-DF2 too, in cells and meshes of their own, and each method has one cutoff for them and the slab. Atoms count as bonded within 1.22 times the sum of their covalent radii plus 0.1 Å, and hollows of different stacking aren't told apart. Wavenumbers are with the slab held still, so by the reduced mass the stretch of a bond to one of its atoms is too low, by up to about half where that atom is much the lighter.", "search": "The learned potential PET-MAD relaxed 112 starts, which were made by docking it at random sites. It then tried 64 changes to the lowest. Another learned potential relaxed 144 more starts. DFT relaxed 4 of the proposed structures.", "known_errors": ["Against 9 binding energies of H, O and small molecules on Ru, Rh and Ir, derived from measurements, the mean absolute error was 0.33 eV (29% of the mean size) in rev-vdW-DF2, 0.49 (43%) in r²SCAN+rVV10, 0.33 (29%) in optB88-vdW and 0.29 (25%) in RPBE. In rev-vdW-DF2, all of them were too strong. RPBE's error is mostly that of NH₃ and two alkanes, which it binds too weakly or not at all. In rev-vdW-DF2, 7 differences between them of over 0.2 eV (0.61 on average) were 25% off, and 100% had the right sign. So rev-vdW-DF2 missed our pass mark (0.2 eV and 25%, with differences under 50% off and 85% right in sign). Trends between faces are barely tested. No measured case had a halogen, a precursor or a large ligand, or was on Mo or a compound.", "A random 75 early fragments were searched again, about three times as hard and from another seed. In rev-vdW-DF2 that found a state over 0.1 eV lower (3% of a mean formation energy) in 6 of them, by at most 0.8 eV. The larger ones among them had had about 50 to 65 starts on PET-MAD, where later ones have 112."], "first_starts_that_became_something_else_on_PET-MAD": {"SiCl* + Cl*": 14, "2 Cl* + Si*": 6}, "adsorption_energy_eV": {"reaction": "SiCl2(g) → SiCl2*", "rev-vdW-DF2": -1.87, "r²SCAN+rVV10": -2.37, "optB88-vdW": -1.85, "RPBE": -1.19, "range": "1.18 eV, 65% of their mean size (0.52 eV without RPBE)", "signs": "agree"}, "formation_energy_eV": {"reaction": "2 HCl(g) + SiH4(g) → SiCl2* + 3 H2(g)", "rev-vdW-DF2": -2.07, "r²SCAN+rVV10": -2.28, "optB88-vdW": -2.1, "RPBE": -1.27, "range": "1.01 eV, 52% of their mean size (0.21 eV without RPBE)", "signs": "agree"}, "desorption": {"about": "Whole, by detailed balance with an ideal gas, assuming that every collision sticks with no barrier, on 15 sites a nm². It may react sooner. The adsorbate's atoms vibrate harmonically on a rigid slab, with imaginary modes and those under 50 cm⁻¹ raised to that, which understates the entropy of what is loosely bound.", "°C": [200, 300, 400], "rev-vdW-DF2_zero_point_change_on_adsorbing_eV": 0.03, "free_energy_of_adsorption_at_10_Pa_eV": {"rev-vdW-DF2": [-0.63, -0.39, -0.15], "r²SCAN+rVV10": [-1.13, -0.88, -0.64], "optB88-vdW": [-0.61, -0.36, -0.12], "RPBE": [0.05, 0.3, 0.54]}, "log10_rate_constant_per_s": {"rev-vdW-DF2": [-2.8, 0.5, 2.7], "r²SCAN+rVV10": [-8.1, -3.9, -1.0], "optB88-vdW": [-2.6, 0.7, 2.9], "RPBE": [4.5, 6.5, 7.9], "range": [12.6, 10.4, 8.9], "range_without_RPBE": [5.5, 4.6, 3.9]}}, "in_rev-vdW-DF2": {"bonded": "Si to 3 Cu", "bonds_to_the_slab_Å": {"Si2–Cu(s)": [2.29, 2.29, 2.87]}, "own_bonds_Å": {"Cl1–Si2": 2.09, "Si2–Cl3": 2.09}, "bader_charge_e": 0.04, "bader_charges_e": {"Cl1": -0.71, "Si2": 1.47, "Cl3": -0.71}, "work_function_eV": {"clean": 5.02, "with_it": 5.24}, "d_band_centre_of_the_bonded_atoms_when_clean_eV": -2.44, "largest_move_of_a_slab_atom_Å": 0.06, "wavenumbers_cm-1": "20 35 53 57 120 167 225 482 497", "structure_Å": "Cl1 0.00 0.00 3.20; Si2 -0.01 1.63 1.89; Cl3 -0.01 3.27 3.20; Cu(s) -0.01 -0.53 0.01; Cu(s) -1.33 1.68 0.02; Cu(s) 1.32 1.69 0.02"}, "run_times": ["a search for a fragment's poses with the learned potential PET-MAD (67 atoms): 609 s on 16 vCPUs (Intel Xeon).", "relaxations with a learned potential, and not DFT (67 atoms): 17 s on one shared H100.", "rev-vdW-DF2 relaxation of a slab, 5 runs (64 to 67 atoms): 33 to 426 s each on 16 vCPUs (AMD EPYC, Intel Xeon).", "rev-vdW-DF2 single point on a slab, with a search for lower electronic states, 3 runs (64 to 67 atoms): 61 to 506 s each on 16 vCPUs (AMD EPYC, Intel Xeon).", "r²SCAN+rVV10 single point on a slab, with a search for lower electronic states, 2 runs (64 to 67 atoms): 156 to 191 s each on 16 vCPUs (AMD EPYC).", "optB88-vdW single point on a slab, with a search for lower electronic states, 2 runs (64 to 67 atoms): 51 to 200 s each on 16 vCPUs (AMD EPYC, Intel Xeon).", "RPBE single point on a slab, with a search for lower electronic states, 2 runs (64 to 67 atoms): 42 to 58 s each on 16 vCPUs (AMD EPYC, Intel Xeon).", "rev-vdW-DF2 force constants of an adsorbate by finite differences in the DFT code (67 atoms): 559 s on 16 vCPUs (Intel Xeon)."]}